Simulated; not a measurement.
{"series": "Responses to fields and strains: ZrO2 with 2n La on cation sites and n anion vacancies, in a cell of 32 formula units, with the dopants filling adjacent cation planes in turn, normal to the polar phase's b axis, stress-free", "what_changes": "the number n", "about": "These values are gathered from the members' own records, and the series may have further members that aren't given here. A pair of members is compared in the methods that have both. The methods disagree on it if two put it in opposite orders, each by more than any stated margin, and it's otherwise too close to tell if one is within that margin. Signs are counted likewise. A percentage is null where the mean size is within the margin. Agreement between methods doesn't show that they're right.", "quantities": [{"quantity": "the polar phase's mean static permittivity", "methods_and_checks": ["DFT, for one domain at 0 K, from structures that the learned potential PET-MAD proposed. Each functional has its own relaxations. Against measurements, the static permittivity of stress-free cells in r²SCAN+rVV10 had errors of −31 to +145% (8 values) in HfO2 and its alloys and −11 to +27% (6 values) in ZrO2 and its alloys."], "members": [{"member": "n = 0 (Zr32O64)", "r²SCAN+rVV10": 25.0, "r²SCAN": 25.8, "PBEsol": 26.4, "LDA": 24.5, "HSE06": 24.8}, {"member": "n = 1 (Zr30La2O63)", "r²SCAN+rVV10": 27.0, "r²SCAN": 27.8, "PBEsol": 28.6, "LDA": 27.5, "HSE06": 26.8}, {"member": "n = 2 (Zr28La4O62)", "note": "Its own record lists a doubt. The polar phase's ions don't respond linearly to fields of ±1 MV/cm in r²SCAN+rVV10, so its linear values may hold only for much smaller ones. The polar phase's ions don't respond linearly to strains of ±0.5% in r²SCAN+rVV10, so its linear values may hold only for much smaller ones.", "r²SCAN+rVV10": 31.9, "PBEsol": 31.1, "LDA": 31.4}], "agreement": {"margin": 0.3, "all methods": {"on_each_member's_sign": {"agree": 3, "disagree": 0}, "on_each_pair's_order": {"agree": 3, "disagree": 0}}, "PBEsol against r²SCAN+rVV10": {"on_each_member's_sign": {"agree": 3, "disagree": 0}, "on_each_pair's_order": {"agree": 3, "disagree": 0}, "mean_difference": 0.733, "mean_absolute_difference_as_percent_of_the_mean_size": 4.5, "mean_absolute_difference_in_changes_between_members_as_percent_of_their_mean_size": 34.8}, "LDA against r²SCAN+rVV10": {"on_each_member's_sign": {"agree": 3, "disagree": 0}, "on_each_pair's_order": {"agree": 3, "disagree": 0}, "mean_difference": -0.167, "mean_absolute_difference_as_percent_of_the_mean_size": 1.8, "mean_absolute_difference_in_changes_between_members_as_percent_of_their_mean_size": 14.5}, "r²SCAN against r²SCAN+rVV10": {"on_each_member's_sign": {"agree": 2, "disagree": 0}, "on_each_pair's_order": {"agree": 1, "disagree": 0}, "mean_difference": 0.8, "mean_absolute_difference_as_percent_of_the_mean_size": 3.1, "mean_absolute_difference_in_changes_between_members_as_percent_of_their_mean_size": 0.0}, "HSE06 against r²SCAN+rVV10": {"on_each_member's_sign": {"agree": 2, "disagree": 0}, "on_each_pair's_order": {"agree": 1, "disagree": 0}, "mean_difference": -0.2, "mean_absolute_difference_as_percent_of_the_mean_size": 0.8, "mean_absolute_difference_in_changes_between_members_as_percent_of_their_mean_size": 0.0}}}, {"quantity": "the polar phase's e33, in C/m²", "methods_and_checks": ["DFT, for one domain at 0 K, from structures that the learned potential PET-MAD proposed. Each functional has its own relaxations. Signs are for an axis along the polarisation, as counted from the fluorite structure. This quantity wasn't checked against measurements in HfO2 or ZrO2."], "members": [{"member": "n = 0 (Zr32O64)", "r²SCAN+rVV10": -1.66, "r²SCAN": -1.48, "PBEsol": -1.56, "LDA": -1.78, "HSE06": -1.41}, {"member": "n = 1 (Zr30La2O63)", "r²SCAN+rVV10": -1.86, "r²SCAN": -1.54, "PBEsol": -1.67, "LDA": -2.08, "HSE06": -1.44}, {"member": "n = 2 (Zr28La4O62)", "note": "Its own record lists a doubt. The polar phase's ions don't respond linearly to fields of ±1 MV/cm in r²SCAN+rVV10, so its linear values may hold only for much smaller ones. The polar phase's ions don't respond linearly to strains of ±0.5% in r²SCAN+rVV10, so its linear values may hold only for much smaller ones.", "PBEsol": -1.1, "LDA": -0.49}]}, {"quantity": "the polar phase's d33 with its plane clamped, in pm/V", "methods_and_checks": ["DFT, for one domain at 0 K, from structures that the learned potential PET-MAD proposed. Each functional has its own relaxations. Signs are for an axis along the polarisation, as counted from the fluorite structure. This quantity wasn't checked against measurements in HfO2 or ZrO2."], "members": [{"member": "n = 0 (Zr32O64)", "r²SCAN+rVV10": -4.43, "r²SCAN": -3.9, "PBEsol": -4.29, "LDA": -4.76, "HSE06": -3.56}, {"member": "n = 1 (Zr30La2O63)", "r²SCAN+rVV10": -5.35, "r²SCAN": -4.3, "PBEsol": -4.88, "LDA": -5.95, "HSE06": -3.87}, {"member": "n = 2 (Zr28La4O62)", "note": "Its own record lists a doubt. The polar phase's ions don't respond linearly to fields of ±1 MV/cm in r²SCAN+rVV10, so its linear values may hold only for much smaller ones. The polar phase's ions don't respond linearly to strains of ±0.5% in r²SCAN+rVV10, so its linear values may hold only for much smaller ones.", "PBEsol": -3.18, "LDA": 0.05}]}, {"quantity": "the tetragonal phase's mean static permittivity", "methods_and_checks": ["DFT, for one domain at 0 K, from structures that the learned potential PET-MAD proposed. Each functional has its own relaxations. Against measurements, the static permittivity of stress-free cells in r²SCAN+rVV10 had errors of −31 to +145% (8 values) in HfO2 and its alloys and −11 to +27% (6 values) in ZrO2 and its alloys."], "members": [{"member": "n = 0 (Zr32O64)", "r²SCAN+rVV10": 48.7, "r²SCAN": 56.8, "PBEsol": 51.5, "LDA": 40.2, "HSE06": 52.3}, {"member": "n = 1 (Zr30La2O63)", "note": "In every method the tetragonal cell has distorted with the cell's own period, and only 72 to 76% of the Hf and Zr that could have eight bonds keep them. That can halve its permittivity.", "r²SCAN+rVV10": 41.7, "r²SCAN": 47.3, "PBEsol": 44.5, "LDA": 35.5, "HSE06": 46.0}, {"member": "n = 2 (Zr28La4O62)", "note": "In every method the tetragonal cell has distorted with the cell's own period, and only 29 to 33% of the Hf and Zr that could have eight bonds keep them. That can halve its permittivity.", "r²SCAN+rVV10": 28.4, "r²SCAN": 29.2, "PBEsol": 29.8, "LDA": 28.9, "HSE06": 28.2}], "agreement": {"margin": 0.4, "all methods": {"on_each_member's_sign": {"agree": 3, "disagree": 0}, "on_each_pair's_order": {"agree": 3, "disagree": 0}}, "r²SCAN against r²SCAN+rVV10": {"on_each_member's_sign": {"agree": 3, "disagree": 0}, "on_each_pair's_order": {"agree": 3, "disagree": 0}, "mean_difference": 4.83, "mean_absolute_difference_as_percent_of_the_mean_size": 12.2, "mean_absolute_difference_in_changes_between_members_as_percent_of_their_mean_size": 36.0}, "PBEsol against r²SCAN+rVV10": {"on_each_member's_sign": {"agree": 3, "disagree": 0}, "on_each_pair's_order": {"agree": 3, "disagree": 0}, "mean_difference": 2.33, "mean_absolute_difference_as_percent_of_the_mean_size": 5.9, "mean_absolute_difference_in_changes_between_members_as_percent_of_their_mean_size": 6.9}, "LDA against r²SCAN+rVV10": {"on_each_member's_sign": {"agree": 3, "disagree": 0}, "on_each_pair's_order": {"agree": 3, "disagree": 0}, "mean_difference": -4.73, "mean_absolute_difference_as_percent_of_the_mean_size": 12.8, "mean_absolute_difference_in_changes_between_members_as_percent_of_their_mean_size": 44.3}, "HSE06 against r²SCAN+rVV10": {"on_each_member's_sign": {"agree": 3, "disagree": 0}, "on_each_pair's_order": {"agree": 3, "disagree": 0}, "mean_difference": 2.57, "mean_absolute_difference_as_percent_of_the_mean_size": 6.8, "mean_absolute_difference_in_changes_between_members_as_percent_of_their_mean_size": 22.2}}}, {"quantity": "the monoclinic phase's mean static permittivity", "methods_and_checks": ["DFT, for one domain at 0 K, from structures that the learned potential PET-MAD proposed. Each functional has its own relaxations. Against measurements, the static permittivity of stress-free cells in r²SCAN+rVV10 had errors of −31 to +145% (8 values) in HfO2 and its alloys and −11 to +27% (6 values) in ZrO2 and its alloys."], "members": [{"member": "n = 0 (Zr32O64)", "r²SCAN+rVV10": 19.8, "r²SCAN": 20.1, "PBEsol": 20.6, "LDA": 19.5, "HSE06": 19.2}, {"member": "n = 1 (Zr30La2O63)", "r²SCAN+rVV10": 20.8, "r²SCAN": 21.2, "PBEsol": 21.5, "LDA": 20.2, "HSE06": 20.3}, {"member": "n = 2 (Zr28La4O62)", "r²SCAN+rVV10": 21.7, "r²SCAN": 22.4, "PBEsol": 22.6, "LDA": 21.0, "HSE06": 21.7}], "agreement": {"margin": 0.2, "all methods": {"on_each_member's_sign": {"agree": 3, "disagree": 0}, "on_each_pair's_order": {"agree": 3, "disagree": 0}}, "r²SCAN against r²SCAN+rVV10": {"on_each_member's_sign": {"agree": 3, "disagree": 0}, "on_each_pair's_order": {"agree": 3, "disagree": 0}, "mean_difference": 0.467, "mean_absolute_difference_as_percent_of_the_mean_size": 2.2, "mean_absolute_difference_in_changes_between_members_as_percent_of_their_mean_size": 21.1}, "PBEsol against r²SCAN+rVV10": {"on_each_member's_sign": {"agree": 3, "disagree": 0}, "on_each_pair's_order": {"agree": 3, "disagree": 0}, "mean_difference": 0.8, "mean_absolute_difference_as_percent_of_the_mean_size": 3.9, "mean_absolute_difference_in_changes_between_members_as_percent_of_their_mean_size": 10.5}, "LDA against r²SCAN+rVV10": {"on_each_member's_sign": {"agree": 3, "disagree": 0}, "on_each_pair's_order": {"agree": 3, "disagree": 0}, "mean_difference": -0.533, "mean_absolute_difference_as_percent_of_the_mean_size": 2.6, "mean_absolute_difference_in_changes_between_members_as_percent_of_their_mean_size": 21.1}, "HSE06 against r²SCAN+rVV10": {"on_each_member's_sign": {"agree": 3, "disagree": 0}, "on_each_pair's_order": {"agree": 3, "disagree": 0}, "mean_difference": -0.367, "mean_absolute_difference_as_percent_of_the_mean_size": 1.8, "mean_absolute_difference_in_changes_between_members_as_percent_of_their_mean_size": 31.6}}}]}